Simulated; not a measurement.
{"series": "A free film of Hf0.5Zr0.5O2, 6 layers of cations thick, with 4 in each, at its crystal's own lattice, doped with 1 × (2 Gd for Hf and 1 O vacancy) in the cell", "what_changes": "the phase and its face", "about": "These values are gathered from the members' own records, and the series may have further members that aren't given here. A pair of members is compared in the methods that have both. The methods disagree on it if two put it in opposite orders, each by more than any stated margin, and it's otherwise too close to tell if one is within that margin. Signs are counted likewise. A percentage is null where the mean size is within the margin. Agreement between methods doesn't show that they're right.", "quantities": [{"quantity": "the segregation energy from the middle to the top layer, in eV for each atom of the first-named dopant", "methods_and_checks": ["Single points, in VASP unless another code is named, on r²SCAN+rVV10 structures that the learned potential PET-MAD searched, at 0 K with static nuclei. One-shot HSE06 is HSE06's energy and levels on r²SCAN+rVV10's orbitals, without self-consistency. Each member is in the lowest form that was found to keep its phase and its dopants' depth, and their sites in those needn't be alike. r²SCAN+rVV10's segregation energies, against 4 estimated from annealed surfaces (Y in ZrO2 and Al2O3, Ca in MgO and Mg in Al2O3): 143% off on average (our mark is 50%), and 3 are too large in size; 4 of 4 have the right sign. This missed our marks. Their trends across dopants, and the solution energies, are unchecked. A search with twice the effort, from another seed, found a lower form, by over 0.05 eV a cell, in 3 of 35 of the dopants' depths that keep their phase. The largest gain was 1.05 eV a cell, or 70% of their mean solution energy."], "members": [{"member": "antipolar orthorhombic (Pbca), (001)", "note": "Its record lists doubts. With the dopants in the middle, a lower form only narrowly fails our mark for keeping the phase, so no value here counts from there. With the dopants in the second layer, a film of the same atoms with flat faces lies 0.32 eV a cell lower in r²SCAN+rVV10, so the values there hold only while the faces stay grooved. With the dopants in the second layer, the O vacancy has ended at or partly at the top face, so the values there include its own segregation. Both faces are grooved, as each outer plane has only half of its cations, in ridges. The layers here are equal groups of cations in order of height, so the top one is the ridge and half of the plane under it, and the second has the rest of that plane and half of the next. The middle has that one's other half, so a dopant there can lie as near a face as one in the second layer. Depths count from halfway up the ridge."}, {"member": "monoclinic (P2₁/c), (-111)", "note": "Its record lists doubts. With the dopants in the second layer, the O vacancy has ended at or partly at the top face, so the values there include its own segregation.", "r²SCAN+rVV10": -1.16, "r²SCAN": -1.136, "PBEsol": -1.078, "LDA": -1.11, "one-shot HSE06": -1.122}, {"member": "monoclinic (P2₁/c), (001)", "note": "Its record lists doubts. With the dopants in the second layer, the O vacancy has ended at or partly at the top face, so the values there include its own segregation.", "r²SCAN+rVV10": -0.761, "r²SCAN": -0.706, "PBEsol": -0.79, "LDA": -0.953, "one-shot HSE06": -0.736}, {"member": "monoclinic (P2₁/c), (111)", "r²SCAN+rVV10": -1.116, "r²SCAN": -1.075, "PBEsol": -0.993, "LDA": -1.026, "one-shot HSE06": -1.027}, {"member": "polar orthorhombic (Pca2₁), (001), with 2 × (OH⁻ added on the polarisation's positive face and H⁺ added on its negative one)", "note": "Its record lists doubts. With the dopants in the middle, the bonds of a face's layer change by 0.48 Å, though the film passes our mark, so the values that count from it include that rearrangement. Its top is the polarisation's negative face.", "r²SCAN+rVV10": -0.391, "r²SCAN": -0.33, "PBEsol": -0.301, "LDA": -0.366, "one-shot HSE06": -0.305}, {"member": "polar orthorhombic (Pca2₁), (010)", "note": "Its record lists doubts. With the dopants in the middle, the bonds of a face's layer change by 0.31 Å, though the film passes our mark, so the values that count from it include that rearrangement.", "r²SCAN+rVV10": -0.026, "r²SCAN": 0.066, "PBEsol": 0.068, "LDA": -0.057, "one-shot HSE06": 0.112}, {"member": "polar orthorhombic (Pca2₁), (100)", "note": "Its record lists doubts. With the dopants in the middle, the bonds of a face's layer change by 0.36 Å, though the film passes our mark, so the values that count from it include that rearrangement.", "r²SCAN+rVV10": -0.608, "r²SCAN": -0.536, "PBEsol": -0.526, "LDA": -0.61, "one-shot HSE06": -0.486}, {"member": "polar orthorhombic (Pca2₁), (111), with 1 × (OH⁻ added on the polarisation's positive face and H⁺ added on its negative one)", "note": "Its record lists doubts. Its top is the polarisation's negative face.", "r²SCAN+rVV10": -0.798, "r²SCAN": -0.75, "PBEsol": -0.696, "LDA": -0.716, "one-shot HSE06": -0.732}, {"member": "tetragonal (P4₂/nmc), (101)", "note": "Its record lists doubts. With the dopants in the middle, the bonds of a face's layer change by 0.37 Å, though the film passes our mark, so the values that count from it include that rearrangement.", "r²SCAN": -0.704, "PBEsol": -0.624, "LDA": -0.652, "one-shot HSE06": -0.698}]}, {"quantity": "the segregation energy from the middle to the second layer, in eV for each atom of the first-named dopant", "methods_and_checks": ["Single points, in VASP unless another code is named, on r²SCAN+rVV10 structures that the learned potential PET-MAD searched, at 0 K with static nuclei. One-shot HSE06 is HSE06's energy and levels on r²SCAN+rVV10's orbitals, without self-consistency. Each member is in the lowest form that was found to keep its phase and its dopants' depth, and their sites in those needn't be alike. r²SCAN+rVV10's segregation energies, against 4 estimated from annealed surfaces (Y in ZrO2 and Al2O3, Ca in MgO and Mg in Al2O3): 143% off on average (our mark is 50%), and 3 are too large in size; 4 of 4 have the right sign. This missed our marks. Their trends across dopants, and the solution energies, are unchecked. A search with twice the effort, from another seed, found a lower form, by over 0.05 eV a cell, in 3 of 35 of the dopants' depths that keep their phase. The largest gain was 1.05 eV a cell, or 70% of their mean solution energy."], "members": [{"member": "antipolar orthorhombic (Pbca), (001)", "note": "Its record lists doubts. With the dopants in the middle, a lower form only narrowly fails our mark for keeping the phase, so no value here counts from there. With the dopants in the second layer, a film of the same atoms with flat faces lies 0.32 eV a cell lower in r²SCAN+rVV10, so the values there hold only while the faces stay grooved. With the dopants in the second layer, the O vacancy has ended at or partly at the top face, so the values there include its own segregation. Both faces are grooved, as each outer plane has only half of its cations, in ridges. The layers here are equal groups of cations in order of height, so the top one is the ridge and half of the plane under it, and the second has the rest of that plane and half of the next. The middle has that one's other half, so a dopant there can lie as near a face as one in the second layer. Depths count from halfway up the ridge."}, {"member": "monoclinic (P2₁/c), (-111)", "note": "Its record lists doubts. With the dopants in the second layer, the O vacancy has ended at or partly at the top face, so the values there include its own segregation.", "r²SCAN+rVV10": -0.548, "r²SCAN": -0.499, "PBEsol": -0.508, "LDA": -0.615, "one-shot HSE06": -0.5}, {"member": "monoclinic (P2₁/c), (001)", "note": "Its record lists doubts. With the dopants in the second layer, the O vacancy has ended at or partly at the top face, so the values there include its own segregation.", "r²SCAN+rVV10": -0.673, "r²SCAN": -0.695, "PBEsol": -0.759, "LDA": -0.769, "one-shot HSE06": -0.802}, {"member": "monoclinic (P2₁/c), (111)", "r²SCAN+rVV10": -0.631, "r²SCAN": -0.627, "PBEsol": -0.584, "LDA": -0.594, "one-shot HSE06": -0.619}, {"member": "polar orthorhombic (Pca2₁), (010)", "note": "Its record lists doubts. With the dopants in the middle, the bonds of a face's layer change by 0.31 Å, though the film passes our mark, so the values that count from it include that rearrangement.", "r²SCAN+rVV10": -0.11, "r²SCAN": -0.141, "PBEsol": -0.12, "LDA": -0.033, "one-shot HSE06": -0.174}, {"member": "polar orthorhombic (Pca2₁), (100)", "note": "Its record lists doubts. With the dopants in the middle, the bonds of a face's layer change by 0.36 Å, though the film passes our mark, so the values that count from it include that rearrangement.", "r²SCAN+rVV10": -0.54, "r²SCAN": -0.547, "PBEsol": -0.592, "LDA": -0.566, "one-shot HSE06": -0.586}, {"member": "tetragonal (P4₂/nmc), (101)", "note": "Its record lists doubts. With the dopants in the middle, the bonds of a face's layer change by 0.37 Å, though the film passes our mark, so the values that count from it include that rearrangement.", "r²SCAN+rVV10": -0.511, "r²SCAN": -0.511, "PBEsol": -0.482, "LDA": -0.493, "one-shot HSE06": -0.519}], "agreement": {"margin": 0.03, "all methods": {"on_each_member's_sign": {"agree": 6, "disagree": 0}, "on_each_pair's_order": {"agree": 10, "disagree": 1, "too_close_to_tell": 4}}, "r²SCAN against r²SCAN+rVV10": {"on_each_member's_sign": {"agree": 6, "disagree": 0}, "on_each_pair's_order": {"agree": 12, "disagree": 0, "too_close_to_tell": 3}, "mean_difference": -0.00117, "mean_absolute_difference_as_percent_of_the_mean_size": 3.8, "mean_absolute_difference_in_changes_between_members_as_percent_of_their_mean_size": 15.2}, "PBEsol against r²SCAN+rVV10": {"on_each_member's_sign": {"agree": 6, "disagree": 0}, "on_each_pair's_order": {"agree": 11, "disagree": 0, "too_close_to_tell": 4}, "mean_difference": -0.00533, "mean_absolute_difference_as_percent_of_the_mean_size": 8.8, "mean_absolute_difference_in_changes_between_members_as_percent_of_their_mean_size": 30.8}, "LDA against r²SCAN+rVV10": {"on_each_member's_sign": {"agree": 6, "disagree": 0}, "on_each_pair's_order": {"agree": 11, "disagree": 0, "too_close_to_tell": 4}, "mean_difference": -0.0095, "mean_absolute_difference_as_percent_of_the_mean_size": 10.7, "mean_absolute_difference_in_changes_between_members_as_percent_of_their_mean_size": 38.4}, "one-shot HSE06 against r²SCAN+rVV10": {"on_each_member's_sign": {"agree": 6, "disagree": 0}, "on_each_pair's_order": {"agree": 12, "disagree": 0, "too_close_to_tell": 3}, "mean_difference": -0.0312, "mean_absolute_difference_as_percent_of_the_mean_size": 10.2, "mean_absolute_difference_in_changes_between_members_as_percent_of_their_mean_size": 36.2}}}, {"quantity": "the segregation energy from the second to the top layer, in eV for each atom of the first-named dopant", "methods_and_checks": ["Single points, in VASP unless another code is named, on r²SCAN+rVV10 structures that the learned potential PET-MAD searched, at 0 K with static nuclei. One-shot HSE06 is HSE06's energy and levels on r²SCAN+rVV10's orbitals, without self-consistency. Each member is in the lowest form that was found to keep its phase and its dopants' depth, and their sites in those needn't be alike. r²SCAN+rVV10's segregation energies, against 4 estimated from annealed surfaces (Y in ZrO2 and Al2O3, Ca in MgO and Mg in Al2O3): 143% off on average (our mark is 50%), and 3 are too large in size; 4 of 4 have the right sign. This missed our marks. Their trends across dopants, and the solution energies, are unchecked. A search with twice the effort, from another seed, found a lower form, by over 0.05 eV a cell, in 3 of 35 of the dopants' depths that keep their phase. The largest gain was 1.05 eV a cell, or 70% of their mean solution energy."], "members": [{"member": "antipolar orthorhombic (Pbca), (001)", "note": "Its record lists doubts. With the dopants in the middle, a lower form only narrowly fails our mark for keeping the phase, so no value here counts from there. With the dopants in the second layer, a film of the same atoms with flat faces lies 0.32 eV a cell lower in r²SCAN+rVV10, so the values there hold only while the faces stay grooved. With the dopants in the second layer, the O vacancy has ended at or partly at the top face, so the values there include its own segregation. Both faces are grooved, as each outer plane has only half of its cations, in ridges. The layers here are equal groups of cations in order of height, so the top one is the ridge and half of the plane under it, and the second has the rest of that plane and half of the next. The middle has that one's other half, so a dopant there can lie as near a face as one in the second layer. Depths count from halfway up the ridge.", "r²SCAN+rVV10": -0.312, "r²SCAN": -0.245, "PBEsol": -0.229, "LDA": -0.29, "one-shot HSE06": -0.17}, {"member": "monoclinic (P2₁/c), (-111)", "note": "Its record lists doubts. With the dopants in the second layer, the O vacancy has ended at or partly at the top face, so the values there include its own segregation.", "r²SCAN+rVV10": -0.613, "r²SCAN": -0.637, "PBEsol": -0.57, "LDA": -0.495, "one-shot HSE06": -0.622}, {"member": "monoclinic (P2₁/c), (001)", "note": "Its record lists doubts. With the dopants in the second layer, the O vacancy has ended at or partly at the top face, so the values there include its own segregation.", "r²SCAN+rVV10": -0.088, "r²SCAN": -0.011, "PBEsol": -0.031, "LDA": -0.185, "one-shot HSE06": 0.066}, {"member": "monoclinic (P2₁/c), (111)", "r²SCAN+rVV10": -0.485, "r²SCAN": -0.448, "PBEsol": -0.409, "LDA": -0.432, "one-shot HSE06": -0.408}, {"member": "polar orthorhombic (Pca2₁), (010)", "note": "Its record lists doubts. With the dopants in the middle, the bonds of a face's layer change by 0.31 Å, though the film passes our mark, so the values that count from it include that rearrangement.", "r²SCAN+rVV10": 0.084, "r²SCAN": 0.207, "PBEsol": 0.188, "LDA": -0.024, "one-shot HSE06": 0.285}, {"member": "polar orthorhombic (Pca2₁), (100)", "note": "Its record lists doubts. With the dopants in the middle, the bonds of a face's layer change by 0.36 Å, though the film passes our mark, so the values that count from it include that rearrangement.", "r²SCAN+rVV10": -0.068, "r²SCAN": 0.011, "PBEsol": 0.066, "LDA": -0.044, "one-shot HSE06": 0.1}, {"member": "tetragonal (P4₂/nmc), (101)", "note": "Its record lists doubts. With the dopants in the middle, the bonds of a face's layer change by 0.37 Å, though the film passes our mark, so the values that count from it include that rearrangement.", "r²SCAN+rVV10": -0.219, "r²SCAN": -0.193, "PBEsol": -0.142, "LDA": -0.159, "one-shot HSE06": -0.178}], "agreement": {"margin": 0.03, "all methods": {"on_each_member's_sign": {"agree": 4, "disagree": 2, "too_close_to_tell": 1}, "on_each_pair's_order": {"agree": 17, "disagree": 0, "too_close_to_tell": 4}}, "r²SCAN against r²SCAN+rVV10": {"on_each_member's_sign": {"agree": 5, "disagree": 0, "too_close_to_tell": 2}, "on_each_pair's_order": {"agree": 20, "disagree": 0, "too_close_to_tell": 1}, "mean_difference": 0.055, "mean_absolute_difference_as_percent_of_the_mean_size": 23.2, "mean_absolute_difference_in_changes_between_members_as_percent_of_their_mean_size": 18.6}, "PBEsol against r²SCAN+rVV10": {"on_each_member's_sign": {"agree": 6, "disagree": 1}, "on_each_pair's_order": {"agree": 20, "disagree": 0, "too_close_to_tell": 1}, "mean_difference": 0.082, "mean_absolute_difference_as_percent_of_the_mean_size": 30.7, "mean_absolute_difference_in_changes_between_members_as_percent_of_their_mean_size": 11.9}, "LDA against r²SCAN+rVV10": {"on_each_member's_sign": {"agree": 6, "disagree": 0, "too_close_to_tell": 1}, "on_each_pair's_order": {"agree": 18, "disagree": 0, "too_close_to_tell": 3}, "mean_difference": 0.0103, "mean_absolute_difference_as_percent_of_the_mean_size": 25.8, "mean_absolute_difference_in_changes_between_members_as_percent_of_their_mean_size": 32.5}, "one-shot HSE06 against r²SCAN+rVV10": {"on_each_member's_sign": {"agree": 5, "disagree": 2}, "on_each_pair's_order": {"agree": 19, "disagree": 0, "too_close_to_tell": 2}, "mean_difference": 0.111, "mean_absolute_difference_as_percent_of_the_mean_size": 42.4, "mean_absolute_difference_in_changes_between_members_as_percent_of_their_mean_size": 30.5}}}, {"quantity": "the solution energy in the middle, against the dopants' and the host's own compounds, in eV for each atom of the first-named dopant", "methods_and_checks": ["Single points, in VASP unless another code is named, on r²SCAN+rVV10 structures that the learned potential PET-MAD searched, at 0 K with static nuclei. One-shot HSE06 is HSE06's energy and levels on r²SCAN+rVV10's orbitals, without self-consistency. Each member is in the lowest form that was found to keep its phase and its dopants' depth, and their sites in those needn't be alike. r²SCAN+rVV10's segregation energies, against 4 estimated from annealed surfaces (Y in ZrO2 and Al2O3, Ca in MgO and Mg in Al2O3): 143% off on average (our mark is 50%), and 3 are too large in size; 4 of 4 have the right sign. This missed our marks. Their trends across dopants, and the solution energies, are unchecked. A search with twice the effort, from another seed, found a lower form, by over 0.05 eV a cell, in 3 of 35 of the dopants' depths that keep their phase. The largest gain was 1.05 eV a cell, or 70% of their mean solution energy."], "members": [{"member": "antipolar orthorhombic (Pbca), (001)", "note": "Its record lists doubts. With the dopants in the middle, a lower form only narrowly fails our mark for keeping the phase, so no value here counts from there. With the dopants in the second layer, a film of the same atoms with flat faces lies 0.32 eV a cell lower in r²SCAN+rVV10, so the values there hold only while the faces stay grooved. With the dopants in the second layer, the O vacancy has ended at or partly at the top face, so the values there include its own segregation. Both faces are grooved, as each outer plane has only half of its cations, in ridges. The layers here are equal groups of cations in order of height, so the top one is the ridge and half of the plane under it, and the second has the rest of that plane and half of the next. The middle has that one's other half, so a dopant there can lie as near a face as one in the second layer. Depths count from halfway up the ridge."}, {"member": "monoclinic (P2₁/c), (-111)", "note": "Its record lists doubts. With the dopants in the second layer, the O vacancy has ended at or partly at the top face, so the values there include its own segregation.", "r²SCAN+rVV10": 0.733, "r²SCAN": 0.753, "PBEsol": 0.687, "LDA": 0.639, "one-shot HSE06": 0.725}, {"member": "monoclinic (P2₁/c), (001)", "note": "Its record lists doubts. With the dopants in the second layer, the O vacancy has ended at or partly at the top face, so the values there include its own segregation.", "r²SCAN+rVV10": 0.467, "r²SCAN": 0.513, "PBEsol": 0.492, "LDA": 0.445, "one-shot HSE06": 0.566}, {"member": "monoclinic (P2₁/c), (111)", "r²SCAN+rVV10": 0.68, "r²SCAN": 0.671, "PBEsol": 0.632, "LDA": 0.635, "one-shot HSE06": 0.648}, {"member": "polar orthorhombic (Pca2₁), (001), with 2 × (OH⁻ added on the polarisation's positive face and H⁺ added on its negative one)", "note": "Its record lists doubts. With the dopants in the middle, the bonds of a face's layer change by 0.48 Å, though the film passes our mark, so the values that count from it include that rearrangement. Its top is the polarisation's negative face.", "r²SCAN+rVV10": -0.071, "r²SCAN": -0.087, "PBEsol": -0.132, "LDA": -0.158, "one-shot HSE06": -0.128}, {"member": "polar orthorhombic (Pca2₁), (010)", "note": "Its record lists doubts. With the dopants in the middle, the bonds of a face's layer change by 0.31 Å, though the film passes our mark, so the values that count from it include that rearrangement.", "r²SCAN+rVV10": -0.174, "r²SCAN": -0.162, "PBEsol": -0.189, "LDA": -0.241, "one-shot HSE06": -0.154}, {"member": "polar orthorhombic (Pca2₁), (100)", "note": "Its record lists doubts. With the dopants in the middle, the bonds of a face's layer change by 0.36 Å, though the film passes our mark, so the values that count from it include that rearrangement.", "r²SCAN+rVV10": 0.64, "r²SCAN": 0.651, "PBEsol": 0.541, "LDA": 0.454, "one-shot HSE06": 0.608}, {"member": "polar orthorhombic (Pca2₁), (111), with 1 × (OH⁻ added on the polarisation's positive face and H⁺ added on its negative one)", "note": "Its record lists doubts. Its top is the polarisation's negative face.", "r²SCAN+rVV10": 0.241, "r²SCAN": 0.239, "PBEsol": 0.169, "LDA": 0.092, "one-shot HSE06": 0.207}, {"member": "tetragonal (P4₂/nmc), (101)", "note": "Its record lists doubts. With the dopants in the middle, the bonds of a face's layer change by 0.37 Å, though the film passes our mark, so the values that count from it include that rearrangement.", "r²SCAN+rVV10": -0.23, "r²SCAN": -0.239, "PBEsol": -0.265, "LDA": -0.298, "one-shot HSE06": -0.258}], "agreement": {"margin": 0.03, "all methods": {"on_each_member's_sign": {"agree": 8, "disagree": 0}, "on_each_pair's_order": {"agree": 24, "disagree": 0, "too_close_to_tell": 4}}, "r²SCAN against r²SCAN+rVV10": {"on_each_member's_sign": {"agree": 8, "disagree": 0}, "on_each_pair's_order": {"agree": 27, "disagree": 0, "too_close_to_tell": 1}, "mean_difference": 0.00663, "mean_absolute_difference_as_percent_of_the_mean_size": 3.9, "mean_absolute_difference_in_changes_between_members_as_percent_of_their_mean_size": 4.9}, "PBEsol against r²SCAN+rVV10": {"on_each_member's_sign": {"agree": 8, "disagree": 0}, "on_each_pair's_order": {"agree": 28, "disagree": 0}, "mean_difference": -0.0439, "mean_absolute_difference_as_percent_of_the_mean_size": 12.4, "mean_absolute_difference_in_changes_between_members_as_percent_of_their_mean_size": 9.2}, "LDA against r²SCAN+rVV10": {"on_each_member's_sign": {"agree": 8, "disagree": 0}, "on_each_pair's_order": {"agree": 26, "disagree": 0, "too_close_to_tell": 2}, "mean_difference": -0.0897, "mean_absolute_difference_as_percent_of_the_mean_size": 22.2, "mean_absolute_difference_in_changes_between_members_as_percent_of_their_mean_size": 13.2}, "one-shot HSE06 against r²SCAN+rVV10": {"on_each_member's_sign": {"agree": 8, "disagree": 0}, "on_each_pair's_order": {"agree": 27, "disagree": 0, "too_close_to_tell": 1}, "mean_difference": -0.009, "mean_absolute_difference_as_percent_of_the_mean_size": 9.6, "mean_absolute_difference_in_changes_between_members_as_percent_of_their_mean_size": 10.8}}}, {"quantity": "the solution energy in the top layer, against the dopants' and the host's own compounds, in eV for each atom of the first-named dopant", "methods_and_checks": ["Single points, in VASP unless another code is named, on r²SCAN+rVV10 structures that the learned potential PET-MAD searched, at 0 K with static nuclei. One-shot HSE06 is HSE06's energy and levels on r²SCAN+rVV10's orbitals, without self-consistency. Each member is in the lowest form that was found to keep its phase and its dopants' depth, and their sites in those needn't be alike. r²SCAN+rVV10's segregation energies, against 4 estimated from annealed surfaces (Y in ZrO2 and Al2O3, Ca in MgO and Mg in Al2O3): 143% off on average (our mark is 50%), and 3 are too large in size; 4 of 4 have the right sign. This missed our marks. Their trends across dopants, and the solution energies, are unchecked. A search with twice the effort, from another seed, found a lower form, by over 0.05 eV a cell, in 3 of 35 of the dopants' depths that keep their phase. The largest gain was 1.05 eV a cell, or 70% of their mean solution energy."], "members": [{"member": "antipolar orthorhombic (Pbca), (001)", "note": "Its record lists doubts. With the dopants in the middle, a lower form only narrowly fails our mark for keeping the phase, so no value here counts from there. With the dopants in the second layer, a film of the same atoms with flat faces lies 0.32 eV a cell lower in r²SCAN+rVV10, so the values there hold only while the faces stay grooved. With the dopants in the second layer, the O vacancy has ended at or partly at the top face, so the values there include its own segregation. Both faces are grooved, as each outer plane has only half of its cations, in ridges. The layers here are equal groups of cations in order of height, so the top one is the ridge and half of the plane under it, and the second has the rest of that plane and half of the next. The middle has that one's other half, so a dopant there can lie as near a face as one in the second layer. Depths count from halfway up the ridge.", "r²SCAN+rVV10": -0.309, "r²SCAN": -0.252, "PBEsol": -0.289, "LDA": -0.411, "one-shot HSE06": -0.282}, {"member": "monoclinic (P2₁/c), (-111)", "note": "Its record lists doubts. With the dopants in the second layer, the O vacancy has ended at or partly at the top face, so the values there include its own segregation.", "r²SCAN+rVV10": -0.427, "r²SCAN": -0.384, "PBEsol": -0.392, "LDA": -0.472, "one-shot HSE06": -0.397}, {"member": "monoclinic (P2₁/c), (001)", "note": "Its record lists doubts. With the dopants in the second layer, the O vacancy has ended at or partly at the top face, so the values there include its own segregation.", "r²SCAN+rVV10": -0.294, "r²SCAN": -0.193, "PBEsol": -0.299, "LDA": -0.509, "one-shot HSE06": -0.17}, {"member": "monoclinic (P2₁/c), (111)", "r²SCAN+rVV10": -0.436, "r²SCAN": -0.403, "PBEsol": -0.362, "LDA": -0.391, "one-shot HSE06": -0.379}, {"member": "polar orthorhombic (Pca2₁), (001), with 2 × (OH⁻ added on the polarisation's positive face and H⁺ added on its negative one)", "note": "Its record lists doubts. With the dopants in the middle, the bonds of a face's layer change by 0.48 Å, though the film passes our mark, so the values that count from it include that rearrangement. Its top is the polarisation's negative face.", "r²SCAN+rVV10": -0.462, "r²SCAN": -0.417, "PBEsol": -0.433, "LDA": -0.524, "one-shot HSE06": -0.434}, {"member": "polar orthorhombic (Pca2₁), (010)", "note": "Its record lists doubts. With the dopants in the middle, the bonds of a face's layer change by 0.31 Å, though the film passes our mark, so the values that count from it include that rearrangement.", "r²SCAN+rVV10": -0.2, "r²SCAN": -0.096, "PBEsol": -0.121, "LDA": -0.298, "one-shot HSE06": -0.043}, {"member": "polar orthorhombic (Pca2₁), (100)", "note": "Its record lists doubts. With the dopants in the middle, the bonds of a face's layer change by 0.36 Å, though the film passes our mark, so the values that count from it include that rearrangement.", "r²SCAN+rVV10": 0.033, "r²SCAN": 0.115, "PBEsol": 0.016, "LDA": -0.155, "one-shot HSE06": 0.122}, {"member": "polar orthorhombic (Pca2₁), (111), with 1 × (OH⁻ added on the polarisation's positive face and H⁺ added on its negative one)", "note": "Its record lists doubts. Its top is the polarisation's negative face.", "r²SCAN+rVV10": -0.557, "r²SCAN": -0.511, "PBEsol": -0.527, "LDA": -0.624, "one-shot HSE06": -0.525}, {"member": "tetragonal (P4₂/nmc), (101)", "note": "Its record lists doubts. With the dopants in the middle, the bonds of a face's layer change by 0.37 Å, though the film passes our mark, so the values that count from it include that rearrangement.", "r²SCAN+rVV10": -0.96, "r²SCAN": -0.943, "PBEsol": -0.889, "LDA": -0.95, "one-shot HSE06": -0.956}], "agreement": {"margin": 0.03, "all methods": {"on_each_member's_sign": {"agree": 8, "disagree": 1}, "on_each_pair's_order": {"agree": 29, "disagree": 3, "too_close_to_tell": 4}}, "r²SCAN against r²SCAN+rVV10": {"on_each_member's_sign": {"agree": 9, "disagree": 0}, "on_each_pair's_order": {"agree": 33, "disagree": 0, "too_close_to_tell": 3}, "mean_difference": 0.0587, "mean_absolute_difference_as_percent_of_the_mean_size": 14.4, "mean_absolute_difference_in_changes_between_members_as_percent_of_their_mean_size": 11.7}, "PBEsol against r²SCAN+rVV10": {"on_each_member's_sign": {"agree": 8, "disagree": 0, "too_close_to_tell": 1}, "on_each_pair's_order": {"agree": 33, "disagree": 0, "too_close_to_tell": 3}, "mean_difference": 0.0351, "mean_absolute_difference_as_percent_of_the_mean_size": 9.8, "mean_absolute_difference_in_changes_between_members_as_percent_of_their_mean_size": 13.2}, "LDA against r²SCAN+rVV10": {"on_each_member's_sign": {"agree": 8, "disagree": 1}, "on_each_pair's_order": {"agree": 29, "disagree": 2, "too_close_to_tell": 5}, "mean_difference": -0.0802, "mean_absolute_difference_as_percent_of_the_mean_size": 22.6, "mean_absolute_difference_in_changes_between_members_as_percent_of_their_mean_size": 32.4}, "one-shot HSE06 against r²SCAN+rVV10": {"on_each_member's_sign": {"agree": 9, "disagree": 0}, "on_each_pair's_order": {"agree": 33, "disagree": 0, "too_close_to_tell": 3}, "mean_difference": 0.0609, "mean_absolute_difference_as_percent_of_the_mean_size": 14.9, "mean_absolute_difference_in_changes_between_members_as_percent_of_their_mean_size": 19.1}}}, {"quantity": "the change in the top's vacuum level over the bottom's, with the dopants in the top layer, in eV", "methods_and_checks": [{"for": ["antipolar orthorhombic (Pbca), (001)", "monoclinic (P2₁/c), (-111)", "monoclinic (P2₁/c), (001)", "monoclinic (P2₁/c), (111)", "polar orthorhombic (Pca2₁), (010)", "polar orthorhombic (Pca2₁), (100)", "tetragonal (P4₂/nmc), (101)"], "about": "Single points, in VASP unless another code is named, on r²SCAN+rVV10 structures that the learned potential PET-MAD searched, at 0 K with static nuclei. One-shot HSE06 is HSE06's energy and levels on r²SCAN+rVV10's orbitals, without self-consistency. Each member is in the lowest form that was found to keep its phase and its dopants' depth, and their sites in those needn't be alike. It hasn't been checked against measurements. A search with twice the effort, from another seed, found a lower form, by over 0.05 eV a cell, in 3 of 35 of the dopants' depths that keep their phase. The largest gain was 1.05 eV a cell, or 70% of their mean solution energy. A doped film often has several nearly tied forms, and which is lowest can change the vacuum's step by 1 eV, or as much as its whole size."}, {"for": ["polar orthorhombic (Pca2₁), (001), with 2 × (OH⁻ added on the polarisation's positive face and H⁺ added on its negative one)", "polar orthorhombic (Pca2₁), (111), with 1 × (OH⁻ added on the polarisation's positive face and H⁺ added on its negative one)"], "about": "Single points, in VASP unless another code is named, on r²SCAN+rVV10 structures that the learned potential PET-MAD searched, at 0 K with static nuclei. One-shot HSE06 is HSE06's energy and levels on r²SCAN+rVV10's orbitals, without self-consistency. Each member is in the lowest form that was found to keep its phase and its dopants' depth, and their sites in those needn't be alike. It hasn't been checked against measurements. A search with twice the effort, from another seed, found a lower form, by over 0.05 eV a cell, in 3 of 35 of the dopants' depths that keep their phase. The largest gain was 1.05 eV a cell, or 70% of their mean solution energy. With hydrogen on the faces, the levels depend on which of several nearly tied arrangements is lowest. In 33 of our first 94 watered films with several forms, those within 0.1 eV of each other differed by over 0.5 eV in the vacuum's step, and by up to 1.9 eV, or 30% of an ionisation energy. A doped film often has several nearly tied forms, and which is lowest can change the vacuum's step by 1 eV, or as much as its whole size."}], "members": [{"member": "antipolar orthorhombic (Pbca), (001)", "note": "Its record lists doubts. With the dopants in the middle, a lower form only narrowly fails our mark for keeping the phase, so no value here counts from there. With the dopants in the second layer, a film of the same atoms with flat faces lies 0.32 eV a cell lower in r²SCAN+rVV10, so the values there hold only while the faces stay grooved. With the dopants in the second layer, the O vacancy has ended at or partly at the top face, so the values there include its own segregation. Both faces are grooved, as each outer plane has only half of its cations, in ridges. The layers here are equal groups of cations in order of height, so the top one is the ridge and half of the plane under it, and the second has the rest of that plane and half of the next. The middle has that one's other half, so a dopant there can lie as near a face as one in the second layer. Depths count from halfway up the ridge.", "r²SCAN+rVV10": -1.74, "r²SCAN": -1.74, "PBEsol": -1.62, "LDA": -1.63}, {"member": "monoclinic (P2₁/c), (-111)", "note": "Its record lists doubts. With the dopants in the second layer, the O vacancy has ended at or partly at the top face, so the values there include its own segregation.", "r²SCAN+rVV10": -1.16, "r²SCAN": -1.16, "PBEsol": -1.11, "LDA": -1.11}, {"member": "monoclinic (P2₁/c), (001)", "note": "Its record lists doubts. With the dopants in the second layer, the O vacancy has ended at or partly at the top face, so the values there include its own segregation. "}, {"member": "monoclinic (P2₁/c), (111)", "r²SCAN+rVV10": -0.34, "r²SCAN": -0.34, "PBEsol": -0.34, "LDA": -0.34}, {"member": "polar orthorhombic (Pca2₁), (001), with 2 × (OH⁻ added on the polarisation's positive face and H⁺ added on its negative one)", "note": "Its record lists doubts. With the dopants in the middle, the bonds of a face's layer change by 0.48 Å, though the film passes our mark, so the values that count from it include that rearrangement. Its top is the polarisation's negative face.", "r²SCAN+rVV10": 0.44, "r²SCAN": 0.44, "PBEsol": 0.43, "LDA": 0.45}, {"member": "polar orthorhombic (Pca2₁), (010)", "note": "Its record lists doubts. With the dopants in the middle, the bonds of a face's layer change by 0.31 Å, though the film passes our mark, so the values that count from it include that rearrangement.", "r²SCAN+rVV10": -1.77, "r²SCAN": -1.78, "PBEsol": -1.63, "LDA": -1.63}, {"member": "polar orthorhombic (Pca2₁), (100)", "note": "Its record lists doubts. With the dopants in the middle, the bonds of a face's layer change by 0.36 Å, though the film passes our mark, so the values that count from it include that rearrangement.", "r²SCAN+rVV10": -1.32, "r²SCAN": -1.33, "PBEsol": -1.26, "LDA": -1.25}, {"member": "polar orthorhombic (Pca2₁), (111), with 1 × (OH⁻ added on the polarisation's positive face and H⁺ added on its negative one)", "note": "Its record lists doubts. Its top is the polarisation's negative face.", "r²SCAN+rVV10": -0.77, "r²SCAN": -0.77, "PBEsol": -0.71}, {"member": "tetragonal (P4₂/nmc), (101)", "note": "Its record lists doubts. With the dopants in the middle, the bonds of a face's layer change by 0.37 Å, though the film passes our mark, so the values that count from it include that rearrangement.", "r²SCAN+rVV10": -0.14, "r²SCAN": -0.14, "PBEsol": -0.17, "LDA": -0.17}]}, {"quantity": "the segregation energy from the middle to the bottom layer, in eV for each atom of the first-named dopant", "methods_and_checks": ["Single points, in VASP unless another code is named, on r²SCAN+rVV10 structures that the learned potential PET-MAD searched, at 0 K with static nuclei. One-shot HSE06 is HSE06's energy and levels on r²SCAN+rVV10's orbitals, without self-consistency. Each member is in the lowest form that was found to keep its phase and its dopants' depth, and their sites in those needn't be alike. r²SCAN+rVV10's segregation energies, against 4 estimated from annealed surfaces (Y in ZrO2 and Al2O3, Ca in MgO and Mg in Al2O3): 143% off on average (our mark is 50%), and 3 are too large in size; 4 of 4 have the right sign. This missed our marks. Their trends across dopants, and the solution energies, are unchecked. A search with twice the effort, from another seed, found a lower form, by over 0.05 eV a cell, in 3 of 35 of the dopants' depths that keep their phase. The largest gain was 1.05 eV a cell, or 70% of their mean solution energy."], "members": [{"member": "polar orthorhombic (Pca2₁), (001), with 2 × (OH⁻ added on the polarisation's positive face and H⁺ added on its negative one)", "note": "Its record lists doubts. With the dopants in the middle, the bonds of a face's layer change by 0.48 Å, though the film passes our mark, so the values that count from it include that rearrangement. Its top is the polarisation's negative face.", "r²SCAN+rVV10": -0.322, "r²SCAN": -0.285, "PBEsol": -0.222, "LDA": -0.228, "one-shot HSE06": -0.219}, {"member": "polar orthorhombic (Pca2₁), (111), with 1 × (OH⁻ added on the polarisation's positive face and H⁺ added on its negative one)", "note": "Its record lists doubts. Its top is the polarisation's negative face.", "r²SCAN+rVV10": -1.192, "r²SCAN": -1.157, "PBEsol": -1.065, "LDA": -1.091, "one-shot HSE06": -1.176}], "agreement": {"margin": 0.03, "all methods": {"on_each_member's_sign": {"agree": 2, "disagree": 0}, "on_each_pair's_order": {"agree": 1, "disagree": 0}}, "r²SCAN against r²SCAN+rVV10": {"on_each_member's_sign": {"agree": 2, "disagree": 0}, "on_each_pair's_order": {"agree": 1, "disagree": 0}, "mean_difference": 0.036, "mean_absolute_difference_as_percent_of_the_mean_size": 4.8, "mean_absolute_difference_in_changes_between_members_as_percent_of_their_mean_size": 0.2}, "PBEsol against r²SCAN+rVV10": {"on_each_member's_sign": {"agree": 2, "disagree": 0}, "on_each_pair's_order": {"agree": 1, "disagree": 0}, "mean_difference": 0.114, "mean_absolute_difference_as_percent_of_the_mean_size": 15.0, "mean_absolute_difference_in_changes_between_members_as_percent_of_their_mean_size": 3.1}, "LDA against r²SCAN+rVV10": {"on_each_member's_sign": {"agree": 2, "disagree": 0}, "on_each_pair's_order": {"agree": 1, "disagree": 0}, "mean_difference": 0.0975, "mean_absolute_difference_as_percent_of_the_mean_size": 12.9, "mean_absolute_difference_in_changes_between_members_as_percent_of_their_mean_size": 0.8}, "one-shot HSE06 against r²SCAN+rVV10": {"on_each_member's_sign": {"agree": 2, "disagree": 0}, "on_each_pair's_order": {"agree": 1, "disagree": 0}, "mean_difference": 0.0595, "mean_absolute_difference_as_percent_of_the_mean_size": 7.9, "mean_absolute_difference_in_changes_between_members_as_percent_of_their_mean_size": 10.0}}}]}